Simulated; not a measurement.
{"formula": "SrMg6Cu6", "space_group": "Immm", "property": "electric field gradients and quadrupole couplings", "method": {"name": "r²SCAN", "program": "dft", "known_error": "In our tests on 74 crystals, 83 quadrupole couplings of various elements lay typically 10% from the measured ones, and within 25% four times in five, though small ones can be far off."}, "notes": ["The gradients are for atoms at rest. Vzz is the tensor's principal value of largest size. A coupling is the size of eQVzz/h, for the isotope's tabulated quadrupole moment Q (Stone, IAEA, INDC(NDS)-0833, 2021). A site's number counts its element's sites in the structure's order."], "caution": "Some of these results are doubtful; see the notes after them.", "structure": {"cell": {"a": 5.198, "b": 9.242, "c": 9.312}, "sites": [["Sr", "2a", 0, 0, 0], ["Mg", "4g", 0, 0.3404, 0], ["Mg", "4i", 0, 0, 0.3503], ["Mg", "4j", 0.5, 0, 0.1975], ["Cu", "4h", 0, 0.2672, 0.5], ["Cu", "8k", 0.25, 0.25, 0.25]], "relaxed_in": "r²SCAN", "starting_structure": "a calculated one from the Alexandria database"}, "values": {"sites": {"Sr": {"Vzz_1e21_V_per_m2": 2.31, "asymmetry": 0.03, "isotope": "87Sr", "quadrupole_coupling_size_MHz": 17.0, "highest_NQR_line_MHz": 2.84}, "Mg1": {"Vzz_1e21_V_per_m2": 1.64, "asymmetry": 0.19, "isotope": "25Mg", "quadrupole_coupling_size_MHz": 7.91, "highest_NQR_line_MHz": 2.36}, "Mg2": {"Vzz_1e21_V_per_m2": -1.03, "asymmetry": 0.27, "isotope": "25Mg", "quadrupole_coupling_size_MHz": 4.97, "highest_NQR_line_MHz": 1.47}, "Mg3": {"Vzz_1e21_V_per_m2": -1.85, "asymmetry": 0.14, "isotope": "25Mg", "quadrupole_coupling_size_MHz": 8.89, "highest_NQR_line_MHz": 2.65}, "Cu1": {"Vzz_1e21_V_per_m2": -3.49, "asymmetry": 0.41, "Vzz_axis": "along c", "isotope": "63Cu", "quadrupole_coupling_size_MHz": 18.5, "highest_NQR_line_MHz": 9.53}, "Cu2": {"Vzz_1e21_V_per_m2": 3.22, "asymmetry": 0.73, "Vzz_axis": "at 82° to its shortest bond (to Cu)", "isotope": "63Cu", "quadrupole_coupling_size_MHz": 17.1, "highest_NQR_line_MHz": 9.29}}}, "ground_state": {"method": "r²SCAN", "program": "dft", "energy_above_hull_meV_per_atom": 74, "magnetic_order": "none"}, "notes_on_the_results": {"notes": ["By Löwdin's projections, Cu1's d orbitals hold 9.83 electrons, and dxy + dx²−y² − (dxz + dyz)/2 − dz² is +0.01, with z along the axis of Vzz; Cu2's d orbitals hold 9.82 electrons, and dxy + dx²−y² − (dxz + dyz)/2 − dz² is −0.01, with z along the axis of Vzz. These counts move charge from anions to cations, so they compare only between sites with like neighbours, and to about 0.03 electron. A positive imbalance makes Vzz more positive, but uneven p orbitals, which aren't counted, often outweigh it.", "At Sr, Mg1, Mg2 and Mg3, a coarser mesh of k-points may change the gradient by up to a quarter, or by 0.04 × 10²¹ V/m² where it is small."]}, "run_times": {"this_property": ["r²SCAN single point with electric field gradients, 2 runs (13 atoms): 7 s (384 k-points) and 13 s (864 k-points) on 16 vCPUs (AMD EPYC).", "r²SCAN single point (13 atoms, 384 k-points): 21 s on 16 vCPUs (Intel Xeon).", "Together these used 11 vCPU-minutes."]}}